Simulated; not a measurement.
{"formula": "TiNbIn2", "space_group": "P4/mmm", "property": "electric field gradients and quadrupole couplings", "method": {"name": "r²SCAN", "program": "dft", "known_error": "In our tests on 74 crystals, none a known magnet or with a U, 83 quadrupole couplings lay typically 10% from the measured ones, but small ones can be far off, and in four salts with nearly degenerate d orbitals Fe's Mössbauer splittings were mostly 1.6 to 3 times too large."}, "notes": ["The gradients are for atoms at rest. Vzz is the tensor's principal value of largest size. A coupling is the size of eQVzz/h, for the isotope's tabulated quadrupole moment Q (Stone, IAEA, INDC(NDS)-0833, 2021).", "Spin–orbit coupling is left out, which can move the gradients at and beside In. In our tests it moved some heavy elements' by next to nothing, and Bi's in Bi₂Se₃ by over half.", "The gradients are those of the magnetic state, whose order, uneven filling of the orbitals or slight distortion can give a site a gradient or an asymmetry that the structure's symmetry forbids. Where it makes a site's atoms differ, the largest is given. An NQR line leaves out the hyperfine field of that order, which would split it."], "caution": "Some of these results are doubtful; see the notes after them.", "values": {"sites": {"Ti": {"Vzz_1e21_V_per_m2": 3.85, "asymmetry": 0.0, "isotope": "49Ti", "quadrupole_coupling_size_MHz": 23.0, "highest_NQR_line_MHz": 4.93}, "Nb": {"Vzz_1e21_V_per_m2": 5.13, "asymmetry": 0.0, "isotope": "93Nb", "quadrupole_coupling_size_MHz": 39.7, "highest_NQR_line_MHz": 6.62}, "In": {"Vzz_1e21_V_per_m2": -13.5, "asymmetry": 0.2, "Vzz_axis": "along c", "isotope": "115In", "quadrupole_coupling_size_MHz": 251, "highest_NQR_line_MHz": 41.7}}}, "structure": {"cell": {"a": 4.175, "c": 4.402}, "sites": [["Ti", "1a", 0, 0, 0], ["Nb", "1c", 0.5, 0.5, 0], ["In", "2e", 0, 0.5, 0.5]], "relaxed_in": "r²SCAN", "starting_structure": "a calculated one from the Alexandria database"}, "ground_state": {"method": "r²SCAN", "program": "dft", "energy_above_hull_meV_per_atom": 33, "magnetic_order": "antiferromagnetic", "kind_of_order_is_decided_in_this_method": false}, "notes_on_the_results": {"notes": ["By Löwdin's projections, In's p orbital along the axis of Vzz holds 0.97 electrons, and the two across it 0.72 each on average. These counts move charge from anions to cations, so they compare only between sites with like neighbours, and to about 0.03 electron. In our tests such counts followed large changes of a gradient, but not always those of about 10%.", "At Ti and Nb, a coarser mesh of k-points may change the gradient by up to a quarter, or by 0.04 × 10²¹ V/m² where it is small.", "The remaining notes are on the crystal's structure and ground state.", "The magnetic order is undecided, since the lowest states are too close to rank with confidence. Only some starts reach its moments, and DFT often gives such a metal moments that the real one lacks, so this one's may not be real."]}, "run_times": {"this_property": ["r²SCAN single point with electric field gradients, 2 runs (8 atoms, spin-polarised): 18 s (1,210 k-points) and 33 s (2,560 k-points) on 16 vCPUs (AMD EPYC).", "r²SCAN single point (8 atoms, 1,440 k-points, spin-polarised): 24 s on 16 vCPUs (AMD EPYC).", "Together these used 20 vCPU-minutes."]}}